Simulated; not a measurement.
{"formula": "Ba8Sn4S15", "space_group": "Pca2_1", "property": "formation and cohesive energy", "units": {"formation energy": "eV per atom", "cohesive energy": "eV per atom"}, "notes": ["These energies are for 0 K, without zero-point motion, and without spin–orbit coupling unless their method names it.", "The starting structure is a measured one from the Crystallography Open Database, with 216 atoms in the primitive cell.", "A method without structure_from relaxed the crystal itself. Its time sums all of its runs on this crystal, with any search of magnetic orders. A method with structure_from starts from that ground state, whose runs its time leaves out, and so does one with relaxed_again_from, which then relaxes the crystal by its own method. Runs on elements and free atoms, which many crystals share, are mostly left out too. Machines differ, so like runs' times can differ severalfold. K-points are counted before symmetry."], "calculated": {"the local density approximation": [{"method": "LDA", "program": "our DFT code", "notes": ["Its PAW files were made for PBE, and in tests two programs' LDA formation energies typically differed by 0.01 eV per atom, and by 0.02 in oxides."], "values": {"formation energy": -1.547}, "vCPU_hours": 14, "longest_run": "Our DFT code, LDA single point with band energies (216 atoms, 3 k-points, bands at 16 k-points): 16 min on 16 vCPUs (Intel Xeon)"}], "GGAs": [{"method": "BLYP", "program": "our DFT code", "caution": "Some of these results are doubtful; see the notes after them.", "values": {"formation energy": -1.536}, "vCPU_hours": 33, "longest_run": "Our DFT code, BLYP single point with band energies (216 atoms, 3 k-points, bands at 22 k-points): 47 min on 16 vCPUs (Intel Xeon)", "notes_on_the_results": {"notes": ["Its relaxation moved far from the starting structure, so its bonding may differ from the real crystal's."]}}, {"method": "PBE", "program": "our DFT code", "values": {"formation energy": -1.491}, "vCPU_hours": 18, "longest_run": "Our DFT code, PBE single point with band energies (216 atoms, 3 k-points, bands at 21 k-points): 24 min on 16 vCPUs (Intel Xeon)"}, {"method": "PBEsol", "program": "our DFT code", "values": {"formation energy": -1.515}, "vCPU_hours": 13, "longest_run": "Our DFT code, PBEsol single point with band energies (216 atoms, 3 k-points, bands at 16 k-points): 13 min on 16 vCPUs (AMD EPYC)"}, {"method": "revPBE", "program": "our DFT code", "values": {"formation energy": -1.437}, "vCPU_hours": 22, "longest_run": "Our DFT code, revPBE single point with band energies (216 atoms, 3 k-points, bands at 24 k-points): 28 min on 16 vCPUs (Intel Xeon)"}, {"method": "RPBE", "program": "our DFT code", "values": {"formation energy": -1.433}, "vCPU_hours": 14, "longest_run": "Our DFT code, RPBE single point with band energies (216 atoms, 3 k-points, bands at 24 k-points): 24 min on 16 vCPUs (Intel Xeon)"}], "GGAs with dispersion forces": [{"method": "PBE+D3", "program": "our DFT code", "values": {"formation energy": -1.564}, "vCPU_hours": 16, "longest_run": "Our DFT code, PBE+D3 single point with band energies (216 atoms, 3 k-points, bands at 16 k-points): 19 min on 16 vCPUs (Intel Xeon)"}, {"method": "revPBE+D3", "program": "our DFT code", "values": {"formation energy": -1.582}, "vCPU_hours": 17, "longest_run": "Our DFT code, revPBE+D3 single point with band energies (216 atoms, 3 k-points, bands at 15 k-points): 22 min on 16 vCPUs (Intel Xeon)"}], "meta-GGAs": [{"method": "r²SCAN", "program": "our DFT code", "values": {"formation energy": -1.723, "cohesive energy": 4.45}, "vCPU_hours": 36, "longest_run": "Our DFT code, r²SCAN single point with band energies (216 atoms, 3 k-points, bands at 19 k-points): 49 min on 16 vCPUs (Intel Xeon)", "notes_on_the_results": {"notes": ["Spin–orbit coupling: no result, so neither the bands nor the formation energy is corrected for it."]}}, {"method": "r²SCAN+D3", "program": "our DFT code", "values": {"formation energy": -1.753}, "vCPU_hours": 14, "longest_run": "Our DFT code, r²SCAN+D3 single point with band energies (216 atoms, 3 k-points, bands at 15 k-points): 18 min on 16 vCPUs (Intel Xeon)"}, {"method": "r²SCAN+D4", "program": "our DFT code", "values": {"formation energy": -1.737}, "vCPU_hours": 19, "longest_run": "Our DFT code, r²SCAN+D4 single point with band energies (216 atoms, 3 k-points, bands at 15 k-points): 25 min on 16 vCPUs (Intel Xeon)"}, {"method": "r²SCAN+rVV10", "program": "our DFT code", "values": {"formation energy": -1.748, "cohesive energy": 4.63}, "vCPU_hours": 31, "longest_run": "Our DFT code, r²SCAN+rVV10 single point with band energies (216 atoms, 3 k-points, bands at 15 k-points): 31 min on 16 vCPUs (Intel Xeon)", "notes_on_the_results": {"notes": ["Spin–orbit coupling: no result, so neither the bands nor the formation energy is corrected for it."]}}], "hybrid functionals": [{"method": "B3LYP", "program": "our DFT code", "values": {"formation energy": -1.682}, "vCPU_hours": 70, "longest_run": "Our DFT code, B3LYP single point with band energies (216 atoms, 2 k-points, bands at 1 k-point): 57 min on 32 vCPUs (Intel Xeon)"}, {"method": "HSE06", "program": "our DFT code", "values": {"formation energy": -1.63}, "vCPU_hours": 78, "longest_run": "Our DFT code, HSE06 relaxation (216 atoms, 2 k-points, 8 steps): 69 min on 32 vCPUs (Intel Xeon)", "notes_on_the_results": {"notes": ["Spin–orbit coupling: no result, so neither the bands nor the formation energy is corrected for it."]}}, {"method": "HSE06+D3", "program": "our DFT code", "values": {"formation energy": -1.748}, "vCPU_hours": 38, "longest_run": "Our DFT code, r²SCAN+rVV10 single point with band energies (216 atoms, 3 k-points, bands at 19 k-points): 22 min on 16 vCPUs (Intel Xeon)"}, {"method": "PBE0", "program": "our DFT code", "values": {"formation energy": -1.653}, "vCPU_hours": 54, "longest_run": "Our DFT code, PBE0 relaxation (216 atoms, 2 k-points, 8 steps): 40 min on 32 vCPUs (AMD EPYC)"}, {"method": "r²SCAN0", "program": "our DFT code", "values": {"formation energy": -1.795}, "vCPU_hours": 44, "longest_run": "Our DFT code, r²SCAN0 relaxation (216 atoms, 2 k-points, 6 steps): 33 min on 32 vCPUs (Intel Xeon)"}, {"method": "r²SCANh", "program": "our DFT code", "values": {"formation energy": -1.754}, "vCPU_hours": 43, "longest_run": "Our DFT code, r²SCAN single point with band energies (216 atoms, 3 k-points, bands at 20 k-points): 26 min on 16 vCPUs (Intel Xeon)"}]}, "without_a_value": [{"methods": ["revTPSS in VASP"], "why": "Our set-up doesn't run it."}, {"methods": ["MS2 in VASP", "SCAN in VASP", "AM05 in VASP", "BEEF-vdW in VASP", "vdW-DF2 in VASP", "rev-vdW-DF2 in VASP", "optB86b-vdW in VASP", "optB88-vdW in VASP", "vdW-DF-cx in VASP", "vdW-DF3-opt2 in VASP", "rVV10 in VASP", "LAK in VASP", "PBEsol in VASP", "r²SCAN in VASP", "r²SCAN in ABINIT", "PBE in VASP"], "why": "It gave no result. It was stopped before it finished."}, {"methods": ["r²SCAN-L in VASP"], "why": "Our set-up doesn't run it."}, {"methods": ["OFR2 in VASP"], "why": "Our set-up doesn't run it."}, {"methods": ["HSEsol in our DFT code"], "why": "It gave no result. For this cell, the hybrid's levels need more than 48 GiB of memory, and no run with more gave a result here."}, {"methods": ["HSE06 in VASP"], "why": "Our set-up doesn't run it: That cell is over our size limit for HSE06, which counts the cell's volume and its electrons."}]}